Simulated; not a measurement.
{"material": "Cr₃Ga on Si(001)", "family": "metallic compounds on silicon and germanium", "design": {"semiconductor": "Si", "face": "(001)", "contact": "Cr3Ga"}, "name": "Cr₃Ga on Si(001)", "semiconductor": "Si", "semiconductor_face": "(001)", "contact": "Cr3Ga", "contact_structure": "relaxed from COD 1524415", "contact_space_group": "Pm-3n", "spin": "none, so any magnetic order is left out", "terminating_element": null, "segregated_element": null, "method": "Periodic cells of alternating semiconductor and contact, each with two interfaces and its own orientation of the contact, which takes the strain. The learned potential PET-MAD chose each cell's endings and arrangement. Our DFT code then relaxed all but the semiconductor's middle in r²SCAN (PAW, 480 eV). A barrier joins r²SCAN's Fermi level to the bulk's HSE06 band edges through the electrostatic potential in that middle, with spin–orbit coupling in the valence edge. It and the interface energy are means of the cell's two interfaces. The interface energy is against the bulk semiconductor and the strained contact, whose strain energy is the learned potential's, at the chemical potentials given, which are in the middle of any range that is left free, and against the pure element for any added atoms. That with no reservoir has each cell at the potentials that favour it least, of those that the two crystals allow. A relaxation has settled once its forces are under 0.12 eV/Å and the next step promises under 0.03 eV, or once they are under 0.35 eV/Å and two steps have gained under 0.03 eV.", "check_against_measurements": {"summary": "This method failed its comparison with measurements on such contacts. Against published barriers of 12 compound contacts on Si and Ge, half of them sputtered nitrides and most with one reading, it was 0.30 eV off (root mean square). The difference between two contacts was 0.36 eV off, which is worse than the 0.26 eV of predicting none, and had the right sign in only 7 of 18 pairs that differ by 0.2 eV or more. Three of the nitrides, including the worst miss, had an amorphous layer at the interface, which the calculation lacks, but it fails without them too. SiGe and interface energies are unchecked. So these values are this method's, and aren't known to be a real contact's.", "properties": {}}, "notes": ["with one cell, the barrier is that of the arrangement found, and another search could give a different one", "every interface is clean and at 0 K; the search lets the outer 3 to 4 Å of each crystal mix, which for a reactive metal can take up most or all of the contact, as that may be only 11 Å thick", "the search is short and can miss the lowest arrangement, and the barriers have no image lowering or band bending", "the k-mesh is shifted to leave out the zone's centre, so states at a band's very edge aren't sampled; a negative barrier means that the Fermi level lies in the band, and its size is rough", "VASP supplied the band edges' small steps from the k-mesh to the true extrema, and the spin–orbit shift"], "electron_barrier_eV": 0.55, "hole_barrier_eV": 0.57, "hse06_band_gap_eV": 1.12, "interface_energy_J_per_m2": 1.3, "interface_energy_with_no_reservoir_J_per_m2": 1.36, "values_are": "means over the cells", "cells_without_a_result": 0, "barrier_standard_error_eV": 0.14, "barrier_standard_error_is": "from the 0.14 eV by which such a contact's cells usually scatter", "chemical_potentials_against_the_elements_eV": {"Si": 0.0, "Cr": -0.03, "Ga": -0.1}, "cells": [{"contact_face": "(110)", "contact_strains_percent": [3.5, -2.5], "area_angstrom2": 88.8, "formula": "Cr74Ga18Si94", "electron_barrier_eV": 0.55, "hole_barrier_eV": 0.57, "interface_energy_J_per_m2": 1.3, "depth_of_the_deepest_atom_whose_bonding_differs_from_the_bulks_angstrom": 6.8, "k_mesh": [4, 2, 1], "largest_force_eV_per_angstrom": 0.093, "relaxation_settled": true, "thickest_mixed_layer_angstrom": 1.3, "contact_atoms": 92, "contact_atoms_over_3.6_angstrom_from_the_semiconductors": 54, "structure_from_the_learned_potential": {"lattice_angstrom": [[7.693, 0.0, 0.0], [0.0, 11.539, 0.0], [-2.781, -0.686, 31.957]], "species": ["Cr", "Cr", "Cr", "Cr", "Cr", "Cr", "Ga", "Ga", "Ga", "Ga", "Ga", "Ga", "Cr", "Cr", "Cr", "Cr", "Cr", "Cr", "Cr", "Cr", "Cr", "Cr", "Cr", "Cr", "Cr", "Cr", "Cr", "Cr", "Cr", "Cr", "Si", "Si", "Si", "Si", "Si", "Si", "Si", "Si", "Si", "Cr", "Si", "Si", "Si", "Si", "Si", "Si", "Si", "Si", "Si", "Si", "Si", "Si", "Si", "Si", "Si", "Si", "Si", "Si", "Si", "Si", "Si", "Si", "Si", "Si", "Si", "Si", "Si", "Si", "Si", "Si", "Si", "Si", "Si", "Si", "Si", "Si", "Si", "Si", "Si", "Si", "Si", "Si", "Si", "Si", "Si", "Si", "Si", "Si", "Si", "Si", "Si", "Si", "Si", "Si", "Si", "Si", "Si", "Si", "Si", "Si", "Si", "Si", "Si", "Si", "Si", "Si", "Si", "Si", "Si", "Si", "Si", "Si", "Si", "Si", "Cr", "Si", "Si", "Si", "Si", "Si", "Si", "Si", "Si", "Si", "Si", "Si", "Cr", "Cr", "Cr", "Cr", "Cr", "Cr", "Cr", "Cr", "Cr", "Cr", "Cr", "Cr", "Cr", "Cr", "Cr", "Cr", "Cr", "Cr", "Ga", "Ga", "Ga", "Ga", "Ga", "Ga", "Cr", "Cr", "Cr", "Cr", "Cr", "Cr", "Cr", "Cr", "Cr", "Cr", "Cr", "Cr", "Cr", "Cr", "Cr", "Cr", "Cr", "Cr", "Ga", "Ga", "Ga", "Ga", "Ga", "Ga", "Cr", "Cr", "Cr", "Cr", "Cr", "Cr", "Cr", "Cr", "Cr", "Cr", "Cr", "Cr"], "cartesian_positions_angstrom": [[1.973, 8.798, -13.956], [1.963, 0.171, -13.924], [7.085, 3.985, -13.928], [4.54, 7.866, -13.937], [4.54, 4.931, -13.933], [7.104, 1.102, -13.924], [6.462, 6.381, -13.172], [2.637, 6.43, -13.167], [7.764, 10.264, -13.116], [3.853, 10.224, -13.107], [5.158, 2.544, -13.126], [1.332, 2.554, -13.095], [5.83, 8.788, -12.417], [5.775, 0.127, -12.42], [0.673, 7.854, -12.333], [3.259, 1.089, -12.307], [3.234, 4.018, -12.311], [0.753, 4.98, -12.332], [5.826, 4.468, -11.605], [3.218, 8.31, -11.494], [0.726, 0.65, -11.496], [4.537, 6.38, -11.497], [1.954, 10.248, -11.428], [7.092, 2.6, -11.497], [7.109, 6.887, -10.821], [7.158, 9.764, -10.709], [2.03, 5.991, -10.771], [4.559, 2.145, -10.685], [4.499, 10.585, -10.686], [1.978, 3.04, -10.634], [6.361, 0.487, -10.21], [5.22, 8.261, -10.135], [3.896, 4.477, -10.028], [7.759, 4.617, -10.078], [2.711, 0.672, -9.992], [1.235, 8.276, -9.95], [0.448, 1.832, -9.272], [5.755, 5.842, -9.081], [2.898, 9.847, -9.12], [0.714, 10.911, -9.145], [5.781, 2.188, -8.625], [5.944, 9.995, -8.639], [1.958, 5.157, -8.582], [1.876, 7.456, -7.689], [5.657, 7.799, -7.573], [1.919, 3.18, -7.368], [2.007, 0.624, -7.473], [5.807, 4.109, -7.402], [5.789, 0.271, -7.242], [3.808, 0.026, -6.07], [3.852, 3.828, -6.105], [3.761, 7.692, -6.194], [0.104, -0.0, -6.12], [0.03, 3.835, -6.08], [-0.027, 7.677, -6.237], [3.846, 1.923, -4.76], [3.846, 5.77, -4.76], [3.846, 9.616, -4.76], [0.0, 1.923, -4.76], [0.0, 5.77, -4.76], [0.0, 9.616, -4.76], [5.77, 9.616, -3.4], [5.77, 1.923, -3.4], [5.77, 5.77, -3.4], [1.923, 9.616, -3.4], [1.923, 1.923, -3.4], [1.923, 5.77, -3.4], [5.77, 11.539, -2.04], [5.77, 3.846, -2.04], [5.77, 7.693, -2.04], [1.923, 11.539, -2.04], [1.923, 3.846, -2.04], [1.923, 7.693, -2.04], [0.0, 7.693, -0.68], [0.0, 0.0, -0.68], [0.0, 3.846, -0.68], [3.846, 7.693, -0.68], [3.846, 0.0, -0.68], [3.846, 3.846, -0.68], [0.0, 9.616, 0.68], [0.0, 1.923, 0.68], [0.0, 5.77, 0.68], [3.846, 9.616, 0.68], [3.846, 1.923, 0.68], [3.846, 5.77, 0.68], [1.923, 5.77, 2.04], [1.923, 9.616, 2.04], [1.923, 1.923, 2.04], [5.77, 5.77, 2.04], [5.77, 9.616, 2.04], [5.77, 1.923, 2.04], [1.923, 7.693, 3.4], [1.923, 11.539, 3.4], [1.923, 3.846, 3.4], [5.77, 7.693, 3.4], [5.77, 11.539, 3.4], [5.77, 3.846, 3.4], [3.846, 3.846, 4.76], [3.846, 7.693, 4.76], [3.846, 0.0, 4.76], [0.0, 3.846, 4.76], [0.0, 7.693, 4.76], [0.0, 0.0, 4.76], [1.867, 12.344, 6.631], [3.79, 5.814, 6.107], [3.618, 9.665, 6.189], [3.864, 1.882, 6.083], [7.828, 5.742, 6.15], [7.922, 9.667, 6.259], [7.523, 1.917, 6.139], [5.84, 6.879, 6.844], [5.504, 0.952, 7.518], [5.855, 10.122, 7.337], [1.952, 5.724, 7.737], [1.894, 10.295, 8.137], [1.654, 1.199, 8.82], [6.756, 5.101, 8.511], [4.442, 6.291, 8.62], [7.067, 2.648, 8.467], [3.98, 9.084, 8.517], [6.396, 7.689, 9.263], [2.175, 7.682, 9.172], [4.896, 3.76, 9.338], [3.725, 11.509, 9.311], [7.486, 11.302, 9.275], [1.212, 3.828, 9.373], [5.642, 1.427, 9.901], [3.102, 2.392, 10.131], [0.465, 6.185, 10.036], [5.629, 9.938, 9.914], [0.502, 9.127, 10.028], [3.014, 5.205, 9.975], [5.637, 5.725, 10.772], [4.304, 7.643, 10.691], [0.427, 1.852, 10.773], [2.998, 9.558, 10.757], [6.89, 3.803, 10.881], [1.758, 11.454, 10.867], [1.756, 7.183, 11.567], [4.302, 3.318, 11.65], [6.913, 8.111, 11.61], [4.336, 0.395, 11.608], [6.866, 11.01, 11.606], [1.761, 4.254, 11.668], [3.69, 5.74, 12.368], [6.232, 1.861, 12.405], [4.951, 9.534, 12.352], [7.528, 5.725, 12.43], [2.364, 1.84, 12.441], [1.117, 9.56, 12.433], [5.588, 7.173, 13.197], [3.05, 11.005, 13.197], [5.607, 4.267, 13.228], [0.45, 0.4, 13.217], [0.452, 3.324, 13.225], [3.05, 8.103, 13.199], [0.478, 7.638, 13.988], [3.038, 3.794, 13.991], [5.592, 11.469, 13.98], [1.77, 5.712, 14.035], [4.317, 1.864, 14.043], [6.863, 9.56, 14.026], [1.756, 10.025, 14.825], [4.318, 6.177, 14.8], [6.872, 2.323, 14.833], [4.318, 9.095, 14.796], [6.877, 5.243, 14.826], [1.741, 1.392, 14.836], [6.244, 7.635, 15.601], [1.109, 3.783, 15.622], [3.675, 11.482, 15.62], [2.399, 7.641, 15.608], [4.955, 3.789, 15.628], [7.514, 11.472, 15.622], [0.468, 9.09, 16.418], [3.029, 5.246, 16.398], [5.601, 1.403, 16.424], [0.476, 6.178, 16.393], [3.035, 2.328, 16.426], [5.595, 10.018, 16.414], [5.61, 5.718, 17.181], [0.456, 1.859, 17.205], [3.032, 9.557, 17.205], [6.881, 3.781, 17.255], [1.744, 11.468, 17.251], [4.326, 7.645, 17.233]]}, "structure_relaxed_in_r2scan": {"lattice_angstrom": [[7.693, 0.0, 0.0], [0.0, 11.539, 0.0], [-2.794, -0.688, 32.069]], "species": ["Cr", "Cr", "Cr", "Cr", "Cr", "Cr", "Ga", "Ga", "Ga", "Ga", "Ga", "Ga", "Cr", "Cr", "Cr", "Cr", "Cr", "Cr", "Cr", "Cr", "Cr", "Cr", "Cr", "Cr", "Cr", "Cr", "Cr", "Cr", "Cr", "Cr", "Si", "Si", "Si", "Si", "Si", "Si", "Si", "Si", "Si", "Cr", "Si", "Si", "Si", "Si", "Si", "Si", "Si", "Si", "Si", "Si", "Si", "Si", "Si", "Si", "Si", "Si", "Si", "Si", "Si", "Si", "Si", "Si", "Si", "Si", "Si", "Si", "Si", "Si", "Si", "Si", "Si", "Si", "Si", "Si", "Si", "Si", "Si", "Si", "Si", "Si", "Si", "Si", "Si", "Si", "Si", "Si", "Si", "Si", "Si", "Si", "Si", "Si", "Si", "Si", "Si", "Si", "Si", "Si", "Si", "Si", "Si", "Si", "Si", "Si", "Si", "Si", "Si", "Si", "Si", "Si", "Si", "Si", "Si", "Si", "Cr", "Si", "Si", "Si", "Si", "Si", "Si", "Si", "Si", "Si", "Si", "Si", "Cr", "Cr", "Cr", "Cr", "Cr", "Cr", "Cr", "Cr", "Cr", "Cr", "Cr", "Cr", "Cr", "Cr", "Cr", "Cr", "Cr", "Cr", "Ga", "Ga", "Ga", "Ga", "Ga", "Ga", "Cr", "Cr", "Cr", "Cr", "Cr", "Cr", "Cr", "Cr", "Cr", "Cr", "Cr", "Cr", "Cr", "Cr", "Cr", "Cr", "Cr", "Cr", "Ga", "Ga", "Ga", "Ga", "Ga", "Ga", "Cr", "Cr", "Cr", "Cr", "Cr", "Cr", "Cr", "Cr", "Cr", "Cr", "Cr", "Cr"], "cartesian_positions_angstrom": [[1.984, 8.8, -14.012], [1.969, 0.151, -14.022], [7.079, 3.98, -14.006], [4.544, 7.849, -14.014], [4.571, 4.933, -14.0], [7.125, 1.101, -14.012], [6.472, 6.39, -13.211], [2.642, 6.415, -13.239], [7.769, 10.262, -13.182], [3.861, 10.209, -13.178], [5.173, 2.518, -13.175], [1.353, 2.543, -13.212], [5.852, 8.807, -12.476], [5.778, 0.107, -12.473], [0.688, 7.862, -12.399], [3.284, 1.062, -12.381], [3.252, 4.011, -12.399], [0.76, 4.973, -12.405], [5.84, 4.46, -11.651], [3.217, 8.284, -11.54], [0.733, 0.638, -11.572], [4.527, 6.409, -11.552], [1.956, 10.25, -11.494], [7.136, 2.655, -11.588], [7.111, 6.892, -10.86], [7.146, 9.737, -10.757], [2.015, 5.965, -10.853], [4.538, 2.125, -10.714], [4.517, 10.574, -10.754], [1.953, 3.01, -10.82], [6.396, 0.508, -10.285], [5.22, 8.26, -10.213], [3.885, 4.448, -10.088], [7.766, 4.626, -10.127], [2.715, 0.711, -10.056], [1.244, 8.247, -9.938], [0.461, 1.889, -9.348], [5.767, 5.843, -9.142], [2.888, 9.906, -9.188], [0.706, 10.972, -9.177], [5.799, 2.154, -8.635], [5.984, 9.957, -8.683], [1.974, 5.146, -8.63], [1.859, 7.415, -7.654], [5.677, 7.768, -7.561], [1.906, 3.199, -7.324], [2.0, 0.639, -7.496], [5.794, 4.106, -7.425], [5.774, 0.241, -7.269], [3.795, 0.016, -6.078], [3.854, 3.838, -6.096], [3.764, 7.694, -6.188], [0.082, 0.01, -6.119], [0.011, 3.841, -6.07], [-0.035, 7.675, -6.204], [3.846, 1.923, -4.76], [3.846, 5.77, -4.76], [3.846, 9.616, -4.76], [0.0, 1.923, -4.76], [0.0, 5.77, -4.76], [0.0, 9.616, -4.76], [5.77, 9.616, -3.4], [5.77, 1.923, -3.4], [5.77, 5.77, -3.4], [1.923, 9.616, -3.4], [1.923, 1.923, -3.4], [1.923, 5.77, -3.4], [5.77, 11.539, -2.04], [5.77, 3.846, -2.04], [5.77, 7.693, -2.04], [1.923, 11.539, -2.04], [1.923, 3.846, -2.04], [1.923, 7.693, -2.04], [0.0, 7.693, -0.68], [0.0, 0.0, -0.68], [0.0, 3.846, -0.68], [3.846, 7.693, -0.68], [3.846, 0.0, -0.68], [3.846, 3.846, -0.68], [0.0, 9.616, 0.68], [0.0, 1.923, 0.68], [0.0, 5.77, 0.68], [3.846, 9.616, 0.68], [3.846, 1.923, 0.68], [3.846, 5.77, 0.68], [1.923, 5.77, 2.04], [1.923, 9.616, 2.04], [1.923, 1.923, 2.04], [5.77, 5.77, 2.04], [5.77, 9.616, 2.04], [5.77, 1.923, 2.04], [1.923, 7.693, 3.4], [1.923, 11.539, 3.4], [1.923, 3.846, 3.4], [5.77, 7.693, 3.4], [5.77, 11.539, 3.4], [5.77, 3.846, 3.4], [3.846, 3.846, 4.76], [3.846, 7.693, 4.76], [3.846, 0.0, 4.76], [0.0, 3.846, 4.76], [0.0, 7.693, 4.76], [0.0, 0.0, 4.76], [1.904, 12.314, 6.625], [3.739, 5.817, 6.104], [3.599, 9.657, 6.193], [3.887, 1.889, 6.092], [7.827, 5.754, 6.138], [7.946, 9.66, 6.256], [7.556, 1.914, 6.157], [5.823, 6.823, 6.907], [5.559, 0.927, 7.5], [5.86, 10.09, 7.326], [1.935, 5.744, 7.786], [1.883, 10.29, 8.158], [1.66, 1.202, 8.806], [6.744, 5.102, 8.576], [4.482, 6.163, 8.667], [6.997, 2.702, 8.51], [3.971, 9.135, 8.534], [6.396, 7.67, 9.298], [2.139, 7.726, 9.166], [4.877, 3.744, 9.419], [3.723, 11.52, 9.329], [7.46, 11.322, 9.281], [1.216, 3.839, 9.368], [5.627, 1.406, 9.896], [3.056, 2.372, 10.165], [0.44, 6.182, 10.065], [5.632, 9.922, 9.932], [0.492, 9.158, 10.05], [3.019, 5.206, 10.024], [5.63, 5.732, 10.835], [4.285, 7.631, 10.664], [0.419, 1.869, 10.75], [3.004, 9.563, 10.779], [6.9, 3.819, 10.906], [1.748, 11.46, 10.863], [1.761, 7.192, 11.591], [4.299, 3.32, 11.705], [6.902, 8.107, 11.658], [4.328, 0.397, 11.644], [6.86, 11.002, 11.619], [1.747, 4.243, 11.694], [3.676, 5.736, 12.407], [6.23, 1.857, 12.408], [4.95, 9.531, 12.366], [7.541, 5.739, 12.462], [2.356, 1.85, 12.462], [1.106, 9.561, 12.443], [5.579, 7.165, 13.226], [3.033, 10.996, 13.207], [5.615, 4.276, 13.26], [0.464, 0.413, 13.227], [0.431, 3.322, 13.26], [3.053, 8.118, 13.228], [0.477, 7.647, 14.015], [3.035, 3.794, 14.023], [5.586, 11.468, 13.992], [1.766, 5.712, 14.052], [4.314, 1.861, 14.055], [6.863, 9.561, 14.035], [1.747, 10.018, 14.842], [4.316, 6.176, 14.838], [6.875, 2.328, 14.846], [4.311, 9.093, 14.813], [6.878, 5.242, 14.859], [1.734, 1.386, 14.854], [6.24, 7.642, 15.637], [1.115, 3.786, 15.657], [3.668, 11.475, 15.642], [2.4, 7.642, 15.644], [4.949, 3.784, 15.662], [7.507, 11.469, 15.637], [0.47, 9.094, 16.455], [3.029, 5.256, 16.454], [5.594, 1.392, 16.45], [0.473, 6.179, 16.434], [3.033, 2.326, 16.473], [5.592, 10.022, 16.463], [5.595, 5.72, 17.24], [0.469, 1.857, 17.24], [3.027, 9.559, 17.256], [6.881, 3.779, 17.286], [1.741, 11.46, 17.279], [4.326, 7.635, 17.279]]}}], "notes_on_the_results": {"notes": ["the search could add or remove atoms at the chemical potentials given, as if from a reservoir, and the interface energy includes what that gained; had the two crystals been their only source, with pure elements left over, the same cells would give 1.36 J/m², or less if those elements reacted in turn"]}, "run_times": ["structure search with the learned potential PET-MAD, 2 runs (186 to 189 atoms): 763 to 1,285 s each on 16 vCPUs (AMD EPYC).", "r²SCAN relaxation in our DFT code (186 atoms): 316 s on 16 vCPUs (AMD EPYC).", "r²SCAN single point in our DFT code (186 atoms): 2,057 s on 16 vCPUs (Intel Xeon)."]}